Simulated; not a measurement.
{"formula": "ZnO", "space_group": "P3m1", "property": "orbital make-up of the electronic states", "method": {"name": "r²SCAN, with Löwdin's projections of the states", "program": "our DFT code", "known_error": "In our tests on 61 crystals, our DFT code and VASP agreed within 0.05 eV on a centre and 1 point on a share nine times in ten, but another choice of orbitals often changes a share by 10 to 60% of itself, and typically moves a centre by 0.1 eV, or by 0.3 for an early metal's d and 0.7 for a metal's p."}, "notes": ["Our DFT code projects the states on free atoms' orbitals, made orthogonal by Löwdin's method, and our own script averages over energy, so counts and shares are approximate.", "A shell's centre is the mean energy of the middle 80% of its filled states, over all its element's atoms, and its marks are the means around their 10% and 90% points. Its count includes its share of the bonds, so a formally empty shell has one too.", "What a shell has below the lowest energy that is counted, as in the 2s bands of N, O and F, is left out, so its count can be short.", "In our tests against measurement (in arXiv:1505.05245 and arXiv:2007.11150), r²SCAN put the d states of Zn and Cd 1.6 to 3.2 eV too high.", "Energies are from the valence-band top, and states are counted down to −12 eV, or −17 for Zn 3d. A shell may have gaps between its marks, so its centre is a mean and needn't be a level. Weight in a distant band can pull a mark far out, and the centre too.", "The shares of the highest filled and the lowest empty state are means over any states that are degenerate with them. Those within 0.3 eV can differ, since a flatter band nearby can outweigh that state.", "The remaining notes are on the crystal's structure and ground state.", "The gap of an oxide of Zn, Cd, In or tetravalent Sn in r²SCAN is often half the real one."], "caution": "Some of these results are doubtful; see the notes after them.", "structure": {"cell": {"a": 3.229, "c": 15.686}, "sites": [["Zn", "1a", 0, 0, 0], ["Zn", "1a", 0, 0, 0.3334], ["Zn", "1a", 0, 0, 0.6665], ["Zn", "1b", "1/3", "2/3", 0.1669], ["Zn", "1b", "1/3", "2/3", 0.4999], ["Zn", "1c", "2/3", "1/3", 0.8334], ["O", "1a", 0, 0, 0.1261], ["O", "1a", 0, 0, 0.4592], ["O", "1a", 0, 0, 0.7927], ["O", "1b", "1/3", "2/3", 0.2927], ["O", "1b", "1/3", "2/3", 0.6258], ["O", "1c", "2/3", "1/3", 0.9592]], "relaxed_in": "r²SCAN", "starting_structure": "a calculated one from the Alexandria database"}, "values": {"filled_shells": {"Zn 3d": {"electrons_per_atom": 9.9, "centre_eV": -4.63, "lower_mark_eV": -5.8, "upper_mark_eV": -2.3}, "O 2p": {"electrons_per_atom": 5.4, "centre_eV": -3.14, "lower_mark_eV": -5.9, "upper_mark_eV": -0.8}}, "shares_within_0.3_eV_of_the_valence_band_top_percent": {"O 2p": 74, "Zn 3d": 25, "the rest": 1}, "shares_within_0.3_eV_of_the_conduction_band_bottom_percent": {"O 2p": 8, "Zn 3d": 1, "the rest": 91}, "shares_of_the_highest_filled_state_percent": {"O 2p": 74, "Zn 3d": 25, "the rest": 1}, "shares_of_the_lowest_empty_state_percent": {"the rest": 100}}, "ground_state": {"method": "r²SCAN", "program": "our DFT code", "energy_above_hull_meV_per_atom": 0, "magnetic_order": "none"}, "notes_on_the_results": {"notes": ["The rest of the states lies in shells that aren't named, such as most elements' outer s, or in no orbital, as between the atoms. At the conduction-band bottom it is so large that the named shells are a poor description. Most metals' empty p shells aren't projected on, so their neighbours' counts and shares take in part of that weight."]}, "run_times": {"this_property": ["Our DFT code, r²SCAN single point with density of states (12 atoms, 243 k-points, 1,600-point k-mesh for the density of states): 18 s on 16 vCPUs (AMD EPYC)."]}}